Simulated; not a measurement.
{"formula": "MgBeO2", "space_group": "Pna2_1", "property": "phonon spectrum", "method": {"name": "harmonic phonons by finite displacements in r²SCAN", "program": "The DFT code for the forces and phonopy 4.13 for the interpolation, with our own scripts for the force constants and sums", "known_error": "In our tests of r²SCAN on insulators without moments, the highest optical frequency at Γ, without any longitudinal shift, was typically 1.3% from the measured one (91 crystals) and the entropy at 298 K 1.2% (62), with nine in ten within about 6 and 4%, but one soft polar mode was 30% too low."}, "notes": ["The force constants are from frozen waves at 10 distinct wavevectors, on a superlattice that is at least 12 Å across.", "The LO–TO splitting is from Born charges and ε∞ found by perturbation theory with r²SCAN.", "The optical frequencies at Γ are without the shift of the longitudinal modes.", "The sums over the modes are given whether or not the crystal survives to each temperature, and leave out anharmonicity and thermal expansion.", "An instability between the calculated wavevectors could be missed, as could a weak one to a uniform strain.", "The Debye temperature is that of a Debye spectrum with the same mean frequency, and can lie far from the usual one, which rests on the sound waves.", "The dispersion's lines are in the reciprocal axes of the conventional cell, and run from Γ up to the wave that doubles the primitive cell. A point with * is interpolated, which is least sure for the lowest branches, and can make a real mode imaginary. At ζ = 0 the longitudinal modes have their shift for that direction.", "Wavevectors q are in the reciprocal axes of the conventional cell.", "The remaining notes are on the crystal's structure and ground state.", "The gap in r²SCAN is typically 20 to 30% too narrow, by our tests."], "structure": {"cell": {"a": 5.135, "b": 6.017, "c": 4.679}, "sites": [["Mg", "4a", 0.099, 0.1213, 0], ["Be", "4a", 0.0703, 0.6247, 0.0152], ["O", "4a", 0.0468, 0.5982, 0.3634], ["O", "4a", 0.1083, 0.1504, 0.4261]], "relaxed_in": "r²SCAN", "starting_structure": "a calculated one from the Alexandria database"}, "values": {"has_imaginary_modes": false, "highest_frequency_cm-1": 957, "optical_frequencies_at_gamma_cm-1": [197, 208, 212, 236, 290, 299, 304, 336, 338, 370, 394, 403, 415, 431, 443, 445, 464, 468, 502, 521, 532, 536, 550, 552, 557, 560, 568, 576, 583, 593, 596, 615, 621, 625, 658, 689, 693, 705, 719, 720, 728, 761, 777, 786, 854], "highest_longitudinal_frequency_at_gamma_cm-1": 957, "frequencies_at_zone_boundary_cm-1": {"q = (0, 1/2, 1/2)": [112, 112, 176, 176, 208, 208, 259, 259, 275, 275, 323, 323, 396, 396, 410, 410, 428, 428, 463, 463, 477, 477, 525, 525, 535, 535, 544, 544, 565, 565, 573, 573, 596, 596, 614, 614, 624, 624, 705, 705, 719, 719, 780, 780, 831, 831, 897, 897], "q = (0, 0, 1/2)": [117, 117, 151, 151, 199, 199, 200, 200, 290, 290, 330, 330, 373, 373, 405, 405, 416, 416, 486, 486, 509, 509, 518, 518, 546, 546, 555, 555, 557, 557, 584, 584, 585, 585, 614, 614, 616, 616, 707, 707, 728, 728, 788, 788, 816, 816, 895, 895], "q = (1/2, 0, 0)": [123, 123, 161, 161, 209, 209, 251, 251, 287, 287, 312, 312, 392, 392, 404, 404, 417, 417, 465, 465, 507, 507, 514, 514, 523, 523, 560, 560, 576, 576, 580, 580, 604, 604, 619, 619, 647, 647, 717, 717, 736, 736, 744, 744, 790, 790, 871, 871], "q = (0, 1/2, 0)": [147, 147, 157, 157, 244, 244, 268, 268, 302, 302, 327, 327, 374, 374, 401, 401, 434, 434, 449, 449, 487, 487, 531, 531, 540, 540, 550, 550, 562, 562, 589, 589, 601, 601, 613, 613, 656, 656, 697, 697, 719, 719, 737, 737, 749, 749, 921, 921], "q = (1/2, 0, 1/2)": [148, 148, 148, 148, 235, 235, 235, 235, 282, 282, 282, 282, 382, 382, 382, 382, 438, 438, 438, 438, 504, 504, 504, 504, 536, 536, 536, 536, 572, 572, 572, 572, 615, 615, 615, 615, 664, 664, 664, 664, 786, 786, 786, 786, 855, 855, 855, 855], "q = (1/2, 1/2, 1/2)": [150, 150, 164, 164, 231, 231, 248, 248, 307, 307, 308, 308, 378, 378, 383, 383, 452, 452, 458, 458, 481, 481, 482, 482, 532, 532, 535, 535, 570, 570, 572, 572, 610, 610, 611, 611, 643, 643, 653, 653, 798, 798, 810, 810, 840, 840, 856, 856], "q = (1/2, 1/2, 0)": [170, 170, 195, 195, 202, 202, 242, 242, 318, 318, 326, 326, 399, 399, 409, 409, 437, 437, 445, 445, 462, 462, 472, 472, 536, 536, 555, 555, 582, 582, 592, 592, 597, 597, 628, 628, 664, 664, 697, 697, 719, 719, 750, 750, 779, 779, 893, 893]}, "dispersion_cm-1": {"(ζ, 0, 0)": {"ζ = 0": [0, 0, 0, 197, 207, 212, 236, 290, 299, 304, 336, 338, 370, 394, 413, 415, 431, 445, 464, 464, 468, 502, 521, 533, 536, 550, 552, 557, 568, 576, 583, 586, 593, 596, 615, 621, 656, 689, 693, 705, 719, 720, 728, 759, 777, 786, 822, 918], "ζ = 1/4*": [83, 86, 138, 168, 218, 220, 225, 268, 295, 300, 306, 328, 364, 378, 404, 432, 446, 447, 455, 475, 479, 507, 513, 519, 527, 530, 555, 564, 565, 575, 580, 583, 598, 614, 615, 623, 652, 653, 712, 713, 716, 721, 747, 754, 774, 815, 820, 906], "ζ = 1/2": [123, 123, 161, 161, 209, 209, 251, 251, 287, 287, 312, 312, 392, 392, 404, 404, 417, 417, 465, 465, 507, 507, 514, 514, 523, 523, 560, 560, 576, 576, 580, 580, 604, 604, 619, 619, 647, 647, 717, 717, 736, 736, 744, 744, 790, 790, 871, 871]}, "(0, ζ, 0)": {"ζ = 0": [0, 0, 0, 197, 207, 212, 236, 290, 302, 304, 337, 338, 370, 394, 403, 415, 431, 443, 456, 468, 498, 502, 521, 532, 536, 550, 557, 558, 560, 568, 576, 583, 594, 596, 615, 625, 639, 658, 693, 701, 705, 719, 720, 761, 762, 777, 854, 957], "ζ = 1/4*": [75, 81, 127, 205, 209, 236, 253, 268, 295, 313, 328, 333, 369, 382, 411, 417, 432, 441, 451, 456, 478, 507, 517, 527, 545, 548, 552, 555, 564, 569, 582, 586, 590, 597, 613, 622, 650, 657, 693, 695, 719, 719, 723, 752, 754, 763, 881, 948], "ζ = 1/2": [147, 147, 157, 157, 244, 244, 268, 268, 302, 302, 327, 327, 374, 374, 401, 401, 434, 434, 449, 449, 487, 487, 531, 531, 540, 540, 550, 550, 562, 562, 589, 589, 601, 601, 613, 613, 656, 656, 697, 697, 719, 719, 737, 737, 749, 749, 921, 921]}, "(0, 0, ζ)": {"ζ = 0": [0, 0, 0, 197, 208, 212, 236, 290, 299, 304, 336, 338, 394, 403, 415, 431, 443, 445, 447, 464, 468, 502, 522, 532, 537, 550, 552, 558, 560, 568, 576, 584, 593, 609, 615, 621, 625, 658, 689, 693, 708, 720, 728, 761, 777, 786, 854, 944], "ζ = 1/4*": [82, 100, 148, 167, 200, 202, 227, 250, 262, 275, 323, 327, 366, 416, 420, 424, 428, 454, 465, 472, 494, 502, 523, 529, 536, 550, 554, 558, 559, 559, 572, 585, 592, 604, 606, 614, 618, 627, 688, 706, 728, 734, 735, 795, 802, 803, 853, 934], "ζ = 1/2": [117, 117, 151, 151, 199, 199, 200, 200, 290, 290, 330, 330, 373, 373, 405, 405, 416, 416, 486, 486, 509, 509, 518, 518, 546, 546, 555, 555, 557, 557, 584, 584, 585, 585, 614, 614, 616, 616, 707, 707, 728, 728, 788, 788, 816, 816, 895, 895]}}, "density_of_states": {"bin_width_cm-1": 50, "percent_of_modes": [0, 1, 4, 4, 6, 5, 5, 6, 7, 8, 11, 13, 9, 5, 5, 6, 3, 3, 1, 0]}, "mean_frequency_cm-1": 501, "mean_frequency_by_element_cm-1": {"Mg": 363, "Be": 648, "O": 497}, "debye_temperature_of_the_mean_frequency_K": 961, "widest_gap_cm-1": 0, "zero_point_energy_meV_per_atom": 93.2, "vibrational_free_energy_meV_per_atom": {"50 K": 93, "100 K": 93, "200 K": 89, "298 K": 80, "600 K": 23, "1000 K": -106}, "vibrational_entropy_J_per_K_mol_atoms": {"50 K": 0.3, "100 K": 1.6, "200 K": 6.1, "298 K": 11.3, "600 K": 24.7, "1000 K": 36.4}, "isochoric_heat_capacity_J_per_K_mol_atoms": {"50 K": 0.8, "100 K": 3.5, "200 K": 10.4, "298 K": 15.6, "600 K": 21.8, "1000 K": 23.7}, "isochoric_specific_heat_at_298_K_J_per_g_K": 0.956, "mean_on_site_force_constant_N_per_m": {"Mg": 229, "Be": 240, "O": 262}, "rms_displacement_along_one_axis_at_298_K_Å": {"Mg": 0.075, "Be": 0.072, "O": 0.07}, "rms_displacement_along_one_axis_at_0_K_Å": {"Mg": 0.05, "Be": 0.058, "O": 0.051}, "rms_displacement_by_axis_at_298_K_Å": {"Mg": {"a": 0.071, "b": 0.071, "c": 0.083}, "Be": {"a": 0.075, "b": 0.07, "c": 0.07}, "O": {"a": 0.071, "b": 0.068, "c": 0.071}}}, "ground_state": {"method": "r²SCAN", "program": "dft", "energy_above_hull_meV_per_atom": 103, "magnetic_order": "none"}, "notes_on_the_results": {"notes": ["The zone's boundary is listed only where a wave doubles the cell. The softest mode there has 60% of its kinetic energy on Mg and 38% on O. Mg moves furthest.", "The spectrum has no gap wider than 6 cm⁻¹."]}, "run_times": {"this_property": ["r²SCAN single point, 109 runs: from 10 s (16 atoms, 64 k-points) to 27 s (32 atoms, 32 k-points) on 4 vCPUs (AMD EPYC), summing to 35 min.", "r²SCAN single point, 48 runs (64 atoms, 16 k-points): 15 to 31 s each on 16 vCPUs, summing to 16 min.", "r²SCAN DFPT permittivity and Born charges with their ground state (16 atoms, 72 k-points, further k-points of its own for the field's response): 10 s on 16 vCPUs (AMD EPYC).", "phonopy, phonon spectrum and thermal properties from given force constants (16 atoms): 4 s on 4 vCPUs (AMD EPYC).", "phonopy, phonon density of states from given force constants (16 atoms): 2 s on 4 vCPUs (AMD EPYC).", "phonopy, phonon dispersion from given force constants (16 atoms): 2 s on 4 vCPUs (AMD EPYC).", "Together these used 6.6 vCPU-hours."]}}